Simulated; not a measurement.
{"material": "amorphous SiO₂/largely crystalline HfO₂ with an oxide layer of 75% Ge and 25% Mg", "family": "dipole layers between amorphous silica and largely crystalline hafnia", "design": {"dopant": "Mg", "codopant": "Ge", "share": 75}, "added_cations_1e14_per_cm2": {"Ge": 5.44, "Mg": 1.81}, "method": "Learned potentials made this structure. NEP89 quenched the two films, and PET-MAD relaxed them, and then, with every mass set to 25 u, melted the middle of the stack at 5000 K, held it at 3200 K for 4.5 ps, cooled it to 1400 K in 9 ps and then to 100 K, and relaxed it. r²SCAN at 500 eV (PAW, Γ point, dipole correction) then relaxed it for up to 12 steps, towards 0.12 eV/Å. Atoms tagged 0 stayed where the potentials put them, and those tagged 2 moved as one body. The undoped stacks' and crystalline oxides' values were calculated beforehand in the DFT code, with the same PAW files. A threshold shift is the vacuum step of a blank, which is the same stack with a layer of HfO₂, less this stack's.", "check_against_measurements": "This method missed its check: for six elements, differences between mean shifts were 0.32 V off, where 0.25 was allowed and predicting no change gives 0.44. That supports a large change's direction, and not its size. The other quantities are unchecked. No measured shift was compared for Ge.", "limits": "There is no silicon channel, gate metal or fixed charge, and the layer was put at the interface by hand. The potentials have no explicit long-range electrostatics. PET-MAD's energies favour large dipoles more than r²SCAN's do, so it probably exaggerates differences between layers. The slab's free faces can set its gap. The melt's height is fixed by an assumed volume for each oxide, which the added thickness mostly repeats.", "note": "This is one small glass. Its step scatters from glass to glass by 0.6 to 1.2 V, depending on the layer, so only the mean of many is a prediction. A state's shares are as the DFT code divides it among the atoms, and another division would give other shares.", "zero_of_the_shifts": "The blank only adds HfO₂ to HfO₂, which should shift nothing, yet its vacuum step lies 0.26 ± 0.05 V from that of the stack with no layer, for an unknown cause. So the zero of these shifts is unsure by about that much, and those from the blank were mostly more negative than the measured ones. This layer's mean shift is negative from the blank and positive from the stack with no layer, so the calculation doesn't show which way it moves a threshold.", "threshold_shift_of_all_cells_V": {"mean": -0.193, "standard_error": 0.07, "cells": 127, "mean_from_the_stack_with_no_layer": 0.063}, "r2SCAN": {"vacuum_step_hafnia_less_silica_eV": -1.275, "slab_gap_eV": 4.222, "highest_filled_state_shares": {"Si": 0.0, "O": 0.95, "Hf": 0.05, "Ge": 0.0, "Mg": 0.0}, "lowest_empty_state_shares": {"Si": 0.03, "O": 0.59, "Hf": 0.1, "Ge": 0.24, "Mg": 0.04}, "threshold_shift_V": -0.253, "largest_force_left_eV_per_angstrom": 0.058, "dopants": {"Ge": {"effective_coordination_number": 4.05, "oxygen_bond_angstrom": 1.762, "share_of_its_oxygens_on_Si": 0.2, "share_of_its_oxygens_on_Hf": 0.55}, "Mg": {"effective_coordination_number": 4.48, "oxygen_bond_angstrom": 2.033, "share_of_its_oxygens_on_Si": 0.14, "share_of_its_oxygens_on_Hf": 0.71}}, "Si_O_Si_bridges": 45, "oxygens_on_one_Si": 6, "O_O_bonds": 0}, "structure_from_the_learned_potentials": {"cell_angstrom": [10.5, 10.5, 29.0], "elements": "Si O O O O O O O O O Si O Si O O Si Si Si O O O O Si O O O O O Si O O Si O O O Si Si O O O O O O O O Si O Si O O Si Si Si O Si Si Si Si O O Si O O Si O O O Si O O Si O O O Hf Hf Hf O O Hf Hf O O O O Hf O O O Hf O O Hf O O O Hf O O Hf Hf Hf O Hf O O O O Hf O Hf O O O Hf Hf O O O O Hf O Hf O Hf O O O O Hf O O O O O O O Hf O O O O Hf Hf O O O O Ge O Ge Ge O Ge O O O Mg O Ge O Mg O O O Ge", "tags": "1011111110001011000010010010010011111100010010001011111110001100110001112112111111112222111212121212212112212222211121222121221212221121112112221111111111111111111111", "positions_angstrom": [[6.439, 4.029, 11.458], [1.604, 3.578, 8.713], [9.105, 1.608, 9.632], [0.482, 2.844, 11.0], [7.261, 5.334, 12.085], [8.114, 9.69, 9.933], [6.976, 0.23, 12.073], [5.812, 4.617, 10.116], [5.543, 9.177, 10.537], [5.848, 6.997, 9.076], [1.526, 3.075, 7.18], [8.261, 9.441, 5.449], [7.751, 1.63, 12.34], [1.726, 1.472, 7.115], [9.702, 6.621, 11.94], [0.314, 7.81, 11.763], [8.939, 3.014, 6.095], [4.393, 4.19, 7.122], [9.164, 0.213, 7.572], [5.529, 4.785, 6.064], [4.527, 0.975, 10.705], [5.599, 0.946, 6.278], [9.341, 0.075, 5.954], [10.322, 9.082, 12.594], [7.541, 5.536, 7.633], [2.897, 3.779, 6.517], [3.162, 1.605, 12.947], [0.413, 10.182, 5.693], [8.28, 0.438, 8.893], [1.786, 7.322, 12.297], [4.138, 5.215, 8.355], [7.196, 8.347, 6.081], [1.742, 5.091, 11.082], [7.428, 8.036, 11.902], [0.732, 0.32, 10.271], [10.202, 1.455, 10.802], [1.391, 9.481, 9.592], [5.154, 4.159, 14.652], [1.435, 9.415, 7.933], [3.192, 10.084, 6.044], [8.231, 4.339, 5.392], [9.335, 1.228, 12.198], [5.116, 2.912, 7.818], [6.744, 0.899, 8.607], [8.272, 6.597, 9.878], [7.1, 5.345, 6.074], [7.702, 2.66, 7.119], [7.386, 6.855, 8.577], [2.91, 9.44, 10.166], [7.171, 6.848, 5.394], [1.696, 3.66, 10.326], [4.885, 5.838, 9.61], [4.013, 2.16, 11.675], [7.506, 2.832, 11.271], [4.372, 10.076, 9.894], [8.145, 6.615, 11.504], [7.023, 9.405, 11.126], [1.708, 10.411, 6.676], [7.702, 8.119, 7.611], [9.097, 1.572, 5.303], [3.971, 5.265, 14.639], [4.482, 6.456, 15.661], [4.488, 10.1, 8.273], [6.295, 1.896, 7.416], [0.562, 8.22, 10.184], [3.109, 3.018, 10.683], [5.653, 8.899, 6.099], [4.717, 10.113, 6.664], [10.487, 3.394, 6.606], [5.194, 3.197, 12.167], [2.762, 6.132, 11.812], [3.887, 6.473, 10.694], [5.008, 5.94, 23.696], [1.455, 5.791, 19.988], [5.027, 6.046, 17.771], [6.447, 9.443, 22.17], [0.362, 9.803, 18.286], [5.903, 2.039, 16.184], [4.173, 2.645, 19.905], [8.228, 0.475, 19.592], [2.713, 7.784, 19.517], [6.718, 9.375, 20.047], [7.045, 2.436, 19.756], [6.688, 5.952, 20.108], [2.567, 5.942, 23.645], [1.197, 2.442, 22.164], [10.259, 9.442, 23.696], [5.332, 0.693, 21.878], [3.974, 9.412, 19.826], [5.427, 2.719, 18.348], [9.868, 0.995, 18.754], [0.081, 7.692, 21.882], [5.421, 9.355, 18.39], [5.334, 7.691, 21.883], [7.152, 0.084, 17.916], [0.083, 4.193, 21.88], [9.661, 9.753, 14.338], [2.567, 2.442, 23.638], [3.891, 6.039, 19.394], [9.113, 4.19, 23.273], [6.45, 2.442, 22.175], [7.883, 4.419, 19.564], [10.259, 5.941, 23.696], [0.145, 5.859, 18.331], [7.795, 10.272, 14.823], [5.333, 4.19, 21.882], [2.608, 0.689, 21.683], [0.319, 6.124, 16.298], [1.198, 5.943, 22.17], [2.567, 9.445, 23.643], [3.861, 4.189, 23.271], [7.818, 2.444, 23.652], [7.861, 4.187, 21.689], [5.444, 9.862, 16.289], [2.743, 4.123, 19.522], [7.954, 7.589, 19.504], [7.86, 0.697, 21.689], [1.64, 2.435, 20.025], [7.86, 7.691, 21.688], [5.008, 9.441, 23.694], [3.861, 0.69, 23.268], [9.224, 5.942, 19.838], [6.447, 5.94, 22.172], [6.501, 4.495, 18.049], [3.862, 7.69, 23.272], [7.817, 9.445, 23.643], [1.09, 7.751, 18.343], [2.611, 4.193, 21.684], [3.908, 8.005, 17.683], [9.112, 7.691, 23.272], [10.261, 2.44, 23.693], [0.081, 0.691, 21.878], [8.461, 1.703, 16.446], [0.096, 3.299, 15.584], [5.008, 2.439, 23.697], [9.232, 9.183, 19.526], [2.066, 0.31, 17.865], [2.927, 0.783, 19.642], [7.818, 5.943, 23.645], [8.968, 7.149, 17.695], [4.571, 0.852, 18.252], [2.61, 7.691, 21.688], [1.198, 9.442, 22.168], [9.113, 0.691, 23.273], [3.675, 5.75, 13.118], [3.107, 10.036, 14.982], [10.335, 9.211, 16.32], [9.275, 4.11, 18.026], [1.708, 3.608, 16.146], [0.594, 0.677, 14.253], [6.564, 3.242, 14.993], [9.087, 3.305, 16.452], [1.473, 9.597, 20.067], [9.745, 7.464, 16.128], [7.271, 2.238, 13.762], [7.854, 4.253, 15.573], [9.061, 7.792, 14.608], [3.621, 0.605, 16.57], [1.514, 4.234, 17.805], [7.015, 0.498, 16.18], [4.061, 4.068, 17.751], [4.112, 8.458, 15.674], [6.397, 7.552, 18.111], [2.606, 2.1, 15.701], [2.544, 4.728, 15.144], [2.272, 0.914, 14.3]]}, "structure_after_r2SCAN": {"cell_angstrom": [10.5, 10.5, 29.0], "elements": "Si O O O O O O O O O Si O Si O O Si Si Si O O O O Si O O O O O Si O O Si O O O Si Si O O O O O O O O Si O Si O O Si Si Si O Si Si Si Si O O Si O O Si O O O Si O O Si O O O Hf Hf Hf O O Hf Hf O O O O Hf O O O Hf O O Hf O O O Hf O O Hf Hf Hf O Hf O O O O Hf O Hf O O O Hf Hf O O O O Hf O Hf O Hf O O O O Hf O O O O O O O Hf O O O O Hf Hf O O O O Ge O Ge Ge O Ge O O O Mg O Ge O Mg O O O Ge", "tags": "1011111110001011000010010010010011111100010010001011111110001100110001112112111111112222111212121212212112212222211121222121221212221121112112221111111111111111111111", "positions_angstrom": [[6.555, 4.013, 11.422], [1.604, 3.578, 8.713], [9.136, 1.582, 9.641], [0.568, 2.778, 10.983], [7.359, 5.324, 12.05], [8.148, 9.666, 9.904], [7.069, 0.202, 12.064], [5.924, 4.596, 10.07], [5.611, 9.122, 10.549], [5.848, 6.997, 9.076], [1.526, 3.075, 7.18], [8.261, 9.441, 5.449], [7.902, 1.568, 12.326], [1.726, 1.472, 7.115], [9.804, 6.572, 11.888], [0.462, 7.718, 11.732], [8.939, 3.014, 6.095], [4.393, 4.19, 7.122], [9.164, 0.213, 7.572], [5.529, 4.785, 6.064], [4.707, 0.94, 10.659], [5.599, 0.946, 6.278], [9.341, 0.075, 5.954], [10.508, 9.04, 12.503], [7.541, 5.536, 7.633], [2.897, 3.779, 6.517], [3.409, 1.545, 12.92], [0.413, 10.182, 5.693], [8.28, 0.438, 8.893], [1.899, 7.204, 12.339], [4.138, 5.215, 8.355], [7.196, 8.347, 6.081], [1.92, 4.959, 11.177], [7.54, 8.022, 11.91], [0.772, 0.252, 10.225], [10.28, 1.399, 10.768], [1.47, 9.428, 9.582], [5.651, 4.184, 14.55], [1.435, 9.415, 7.933], [3.192, 10.084, 6.044], [8.231, 4.339, 5.392], [9.476, 1.147, 12.184], [5.116, 2.912, 7.818], [6.744, 0.899, 8.607], [8.312, 6.614, 9.852], [7.1, 5.345, 6.074], [7.702, 2.66, 7.119], [7.386, 6.855, 8.577], [2.982, 9.438, 10.183], [7.171, 6.848, 5.394], [1.792, 3.585, 10.326], [4.939, 5.795, 9.6], [4.167, 2.117, 11.613], [7.631, 2.814, 11.308], [4.455, 10.038, 9.893], [8.241, 6.604, 11.478], [7.096, 9.376, 11.124], [1.708, 10.411, 6.676], [7.702, 8.119, 7.611], [9.097, 1.572, 5.303], [4.423, 5.245, 14.607], [4.988, 6.411, 15.622], [4.488, 10.1, 8.273], [6.295, 1.896, 7.416], [0.725, 8.106, 10.155], [3.189, 2.868, 10.597], [5.653, 8.899, 6.099], [4.717, 10.113, 6.664], [10.487, 3.394, 6.606], [5.293, 3.199, 12.104], [2.921, 6.042, 11.877], [3.972, 6.42, 10.709], [5.758, 5.836, 23.676], [2.162, 5.7, 19.964], [5.662, 5.956, 17.723], [7.197, 9.339, 22.15], [1.031, 9.707, 18.248], [6.386, 1.998, 16.206], [4.858, 2.574, 19.912], [8.9, 0.377, 19.542], [3.394, 7.689, 19.494], [7.419, 9.275, 20.014], [7.742, 2.335, 19.734], [7.406, 5.86, 20.099], [3.316, 5.838, 23.625], [1.946, 2.338, 22.144], [11.009, 9.338, 23.676], [6.082, 0.589, 21.858], [4.671, 9.308, 19.832], [6.089, 2.638, 18.369], [10.52, 0.897, 18.669], [0.831, 7.588, 21.862], [6.077, 9.257, 18.378], [6.083, 7.587, 21.863], [7.782, 0.001, 17.876], [0.832, 4.089, 21.86], [10.096, 9.649, 14.328], [3.316, 2.339, 23.618], [4.588, 5.952, 19.369], [9.862, 4.087, 23.253], [7.2, 2.338, 22.155], [8.567, 4.326, 19.536], [11.009, 5.838, 23.676], [0.821, 5.771, 18.31], [8.263, 10.199, 14.784], [6.082, 4.087, 21.862], [3.358, 0.586, 21.663], [0.97, 6.046, 16.276], [1.948, 5.839, 22.15], [3.316, 9.342, 23.623], [4.61, 4.086, 23.251], [8.567, 2.341, 23.632], [8.61, 4.084, 21.669], [6.01, 9.807, 16.286], [3.42, 4.027, 19.497], [8.633, 7.489, 19.477], [8.61, 0.594, 21.669], [2.332, 2.332, 20.004], [8.609, 7.588, 21.668], [5.757, 9.337, 23.674], [4.61, 0.586, 23.248], [9.927, 5.831, 19.816], [7.196, 5.837, 22.152], [7.142, 4.418, 18.054], [4.611, 7.586, 23.252], [8.567, 9.342, 23.623], [1.76, 7.649, 18.324], [3.36, 4.09, 21.664], [4.555, 7.918, 17.677], [9.862, 7.588, 23.252], [11.01, 2.337, 23.673], [0.831, 0.588, 21.858], [8.967, 1.656, 16.383], [0.626, 3.23, 15.526], [5.758, 2.336, 23.677], [9.916, 9.088, 19.477], [2.746, 0.197, 17.841], [3.608, 0.68, 19.618], [8.567, 5.839, 23.625], [9.608, 7.022, 17.686], [5.229, 0.767, 18.266], [3.36, 7.588, 21.668], [1.947, 9.338, 22.148], [9.863, 0.588, 23.253], [3.94, 5.738, 13.131], [3.67, 9.989, 14.974], [10.917, 9.11, 16.316], [9.878, 4.03, 17.945], [2.225, 3.496, 16.145], [1.05, 0.519, 14.255], [6.995, 3.222, 15.0], [9.609, 3.251, 16.376], [2.166, 9.498, 20.037], [10.369, 7.366, 16.121], [7.492, 2.115, 13.78], [8.363, 4.183, 15.491], [9.612, 7.675, 14.63], [4.285, 0.585, 16.535], [2.118, 4.106, 17.81], [7.544, 0.458, 16.157], [4.706, 3.976, 17.735], [4.678, 8.411, 15.666], [7.043, 7.446, 18.098], [3.095, 1.986, 15.707], [3.074, 4.624, 15.184], [2.717, 0.802, 14.336]]}, "run_times": ["melt and quench of 2 cells with the learned potential PET-MAD, 64 runs (166 atoms): 1,960 to 6,501 s each on 4 vCPUs (AMD EPYC, Intel Xeon).", "r²SCAN relaxation, 128 runs (166 atoms): 92 to 930 s each on 16 vCPUs (AMD EPYC, Intel Xeon).", "HSE06 single point, 4 runs (166 atoms): 463 to 975 s each on 16 vCPUs (AMD EPYC, Intel Xeon)."]}